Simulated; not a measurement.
{"formula": "Sr2TeAt2", "space_group": "P-3m1", "property": "refractive index and optical absorption", "method": {"name": "r²SCAN with spin–orbit coupling, by independent particles, with the shift that would give HSE06's gap without the coupling, and without excitons, local fields or phonons", "program": "dft", "known_error": "In our tests it missed 15 measured gaps of compounds of Tl, Pb or Bi by 0.4 eV on average, mostly too low, and eight refractive indices were 4% too high."}, "notes": ["Each transition is smeared by 0.1 eV, which limits how well an onset is placed.", "Local fields would lower the index and the absorption most for light polarised perpendicular to its layers. In our tests on four layered semiconductors, that index less the one within the layers was 0.2 to 0.6 too high, so a large birefringence may be half the real one, and a small one many times too small or of the wrong sign.", "The remaining notes are on the crystal's structure and ground state.", "Nearly all the compounds of At from which the hull is built are copies of like elements' compounds, so a missing competing phase is likelier than usual.", "Spin–orbit coupling, left out unless a result names it, is strong in At. In our r²SCAN tests it raised four astatides' formation energies by 0.2 eV per At atom, lowered KAtF₄'s by as much, and narrowed the astatides' gaps by up to 0.9 eV.", "The gap in r²SCAN+rVV10 is typically 20 to 30% too narrow, by our tests.", "With spin–orbit coupling a gap in r²SCAN+rVV10 is usually too narrow, so it needn't be nearer the real one than the gap without."], "values": {"refractive_index_at_long_wavelengths": 2.17, "electronic_permittivity": 4.73, "refractive_index_at_589_nm": 2.32, "birefringence_at_long_wavelengths": 0.004, "birefringence_at_589_nm": 0.005, "abbe_number": 10, "onset_of_direct_absorption_at_1_per_μm_eV": 3.15, "onset_above_band_gap_eV": 0.52, "onset_of_direct_absorption_at_10_per_μm_eV": 3.36, "direct_absorption_at_589_nm_per_μm": 0, "efficiency_of_an_ideal_solar_cell_0.5_μm_thick_by_direct_absorption_percent": 2.7}, "structure": {"cell": {"a": 4.753, "c": 11.136}, "sites": [["Sr", "2d", "1/3", "2/3", 0.172], ["Te", "1a", 0, 0, 0], ["At", "2d", "1/3", "2/3", 0.6534]], "relaxed_in": "r²SCAN+rVV10", "starting_structure": "a guess, made by putting other elements into another crystal's structure, with its cell estimated from like compounds, by learned potentials and a fit to DFT's volumes"}, "ground_state": {"method": "r²SCAN+rVV10", "program": "dft", "energy_above_hull_meV_per_atom": 2, "magnetic_order": "none"}, "notes_on_the_results": {"notes": ["Every transition is moved up by 0.16 eV, which without the coupling would make the least direct gap 3.71 eV, as in HSE06. The coupling narrows r²SCAN's least direct gap by 0.64 eV, to 2.91 eV, which the shift makes 3.07 eV. It narrows r²SCAN's band gap by 0.64 eV, and the same change turns the 3.27 eV in HSE06 into 2.63 eV.", "The polarisations' onsets lie close together: their spread, from where one reaches 1 per μm to where all do, is 0.04 eV.", "Up to 10 eV, the mean ε₂, smoothed by 0.1 eV, has a peak of 6.9 at 6.2 eV.", "Sunlight (AM1.5G) offers 4.7 mA/cm² above the band gap of 2.63 eV, of which a film 500 nm thick on a mirror, with no reflection at its front, absorbs 1.3 by direct transitions. With only the radiative loss of a perfect absorber with that gap, a film's efficiency would be 2.7%. With so indirect a gap a real film also absorbs with a phonon's help, as silicon does, and could be far more efficient.", "Without the coupling, by the same functional and shift, absorption would reach 1 per μm at 3.71 eV, which is 0.44 eV above its band gap of 3.27 eV; the index at 589 nm would be 2.26; the Abbe number would be 12.9; a film's efficiency would be 0.4%."]}, "run_times": {"this_property": ["r²SCAN single point, 2 runs (5 atoms): 6 s (50 k-points) and 15 s (243 k-points) on 4 vCPUs (Intel Xeon).", "r²SCAN single point with band energies, 3 runs (5 atoms, 50 k-points): from 8 s (bands at 11 k-points) to 21 s (bands at 52 k-points) on 4 vCPUs (Intel Xeon), summing to 38 s.", "HSE06 single point with band energies (5 atoms, 50 k-points, bands at 3 k-points): 32 s on 16 vCPUs (Intel Xeon).", "r²SCAN+SOC single point with band energies (5 atoms, 50 k-points, with a search for the band edges over many further k-points): 2.4 min on 16 vCPUs (Intel Xeon).", "r²SCAN+SOC single point with independent-particle optics (5 atoms, 108 k-points, 6,912-point k-mesh for the optics, 94 empty bands): 22 min on 32 vCPUs (Intel Xeon).", "r²SCAN single point with independent-particle optics (5 atoms, 108 k-points, 6,912-point k-mesh for the optics, 47 empty bands): 3.8 min on 16 vCPUs (Intel Xeon).", "r²SCAN single point with independent-particle optics (5 atoms, 72 k-points, 47 empty bands, k·p interpolation between the k-points): 4.0 min on 4 vCPUs (Intel Xeon).", "Together these used 14 vCPU-hours."]}}